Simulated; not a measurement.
{"material": "amorphous As₃₆Ge₂₄Te₄₀", "family": "selector and phase-change alloys", "design": {"base": "As", "second": "Ge", "second_percent": 24, "third": "Te", "third_percent": 40, "fourth": null, "fourth_percent": 0}, "nominal_atomic_percent": {"As": 36.0, "Ge": 24.0, "Te": 40.0}, "method": "One cell of this glass, which learned potentials quenched from the melt and DFT then relaxed. One cell's values scatter about the glass's. The melts were cooled under a load, which was chosen to bring six trial glasses near their measured densities. So fast a quench leaves more disorder than a real glass has, and the composition may really crystallise or unmix. VASP then calculated the cells in r²SCAN+rVV10 at one k-point, without spin. A cell counts as relaxed if no force is over 0.15 eV/Å. A learned potential proposes how the ions follow a strain or a field, and directions in which it slides are pinned. That can leave one cell's modulus a fifth too high. The moduli are Voigt's averages, an upper bound. Neighbours are counted within 0.4 Å of the sum of their covalent radii but not across four-membered rings, and their means are over the atoms. The mean bond length averages each kind of bond's median. The formation energy is from the elements' crystals and molecules, whose runs had their own cutoff and k-meshes, with no correction. The electrons' responses are plain r²SCAN's. The spectrum is of independent electrons on a finer mesh, with the empty bands raised by HSE06's shift. Tauc's line is fitted where α is 100,000 to 400,000 per cm. The index is at 1550 nm, from that spectrum alone. The index leaves out the defects' absorption, below the Tauc gap or under 0.25 eV in r²SCAN. A nearly gapless cell's index can be a fifth from the others'.", "check_against_measurements": {"summary": "Against measurements on chalcogenide films and glasses, this method's mean error, and its root-mean-square error in a change, were: density 3% low and 4% (32 cases, and 1 with no value); Young's modulus 14% low and 20% (32 cases); index 7% high and 11% (18 cases); dielectric constant κ 4% high and 24% (8 cases, and 2 with no value); Tauc gap 22% low and 29% (27 cases). Over amorphous materials of all sorts, they were 1% high and 2% for 50 bond lengths, and 1% high and 13% for 53 coordination numbers. Between like materials the Tauc gap did no better than predicting no change. There were too few cases to judge dielectric constant κ. No formation energy or thermal conductivity was compared.", "properties": {"density": {"bar": "met", "least_change_taken_as_resolved": "10%"}, "Young's modulus": {"bar": "missed, with an error in a change of 20%, against a bar of 13% and 44% for predicting no change", "least_change_taken_as_resolved": "22%"}, "refractive index": {"bar": "missed, with an error in a change of 11%, against a bar of 3.5% and 22% for predicting no change", "least_change_taken_as_resolved": "13%"}, "mean bond length": {"bar": "missed, with an error in a change of 2.7% among films, against a bar of 2% and 22% for predicting no change", "least_change_taken_as_resolved": "4%"}, "mean coordination number": {"bar": "missed, with an error in a change of 13% (15% among films), against a bar of 10% and 69% for predicting no change", "least_change_taken_as_resolved": "17%"}}, "failed": {"Tauc gap, between like materials": "an error in a change of 29%, against a bar of 9% and 24% for predicting no change"}}, "atoms_in_the_cell": {"As": 36, "Ge": 24, "Te": 40}, "density_g_per_cm3": 5.228, "youngs_modulus_gpa": 23.522, "mean_coordination": 2.82, "mean_bond_length_angstrom": 2.581, "formation_energy_ev_per_atom": 0.07, "refractive_index": 4.009, "tauc_gap_ev": 0.719, "bulk_modulus_gpa": 19.376, "shear_modulus_gpa": 9.063, "hse06_gap_between_levels_at_gamma_ev": 0.259, "failures": ["It gave no response to a field. Its gap in r²SCAN is under 0.25 eV, which is too narrow for a finite field."], "structure_from_the_learned_potential": {"cubic_cell_side_angstrom": 14.425, "positions_angstrom": {"As": [[2.845, 0.309, 7.994], [0.299, 8.545, 11.063], [2.566, 5.693, 6.871], [12.297, 1.855, 4.957], [1.229, 5.388, 8.923], [4.082, 8.744, 12.646], [3.198, 0.567, 3.174], [5.021, 8.573, 5.469], [1.028, 11.258, 7.149], [6.144, 8.094, 11.459], [6.665, 5.359, 6.224], [2.442, 11.944, 5.17], [4.917, 11.2, 8.249], [8.844, 4.934, 3.52], [4.021, 3.48, 10.56], [11.797, 0.075, 6.538], [6.213, 2.251, 4.265], [11.287, 13.218, 2.622], [6.816, 10.334, 10.874], [2.769, 6.683, 12.661], [7.489, 6.889, 4.411], [3.218, 3.328, 6.71], [10.418, 4.091, 10.439], [5.133, 3.294, 8.319], [3.377, 8.037, 3.788], [9.427, 11.576, 2.819], [4.55, 8.46, 1.629], [7.828, 12.921, 1.496], [6.634, 9.482, 2.453], [7.671, 9.281, 0.201], [1.742, 8.868, 7.074], [5.84, 11.876, 2.452], [8.07, 3.498, 5.379], [10.881, 7.932, 1.896], [11.391, 3.684, 6.336], [5.249, 0.77, 8.239]], "Ge": [[2.549, 9.559, 10.918], [1.412, 2.424, 3.436], [13.265, 8.481, 1.578], [4.326, 5.154, 13.808], [13.787, 4.107, 7.062], [11.317, 10.42, 13.468], [9.876, 9.992, 1.002], [2.508, 13.581, 1.273], [3.538, 9.232, 8.697], [7.976, 0.85, 10.576], [4.584, 10.925, 5.823], [13.931, 12.429, 11.632], [13.679, 2.441, 11.871], [4.256, 1.7, 1.27], [9.146, 7.741, 6.054], [2.042, 10.118, 3.581], [11.603, 8.246, 5.681], [0.316, 7.676, 8.742], [10.812, 6.748, 14.177], [9.919, 3.417, 12.736], [2.784, 12.361, 8.622], [3.199, 5.786, 10.375], [12.839, 5.327, 13.976], [10.697, 11.728, 9.551]], "Te": [[7.323, 11.643, 13.598], [0.43, 0.091, 0.023], [13.679, 5.133, 11.541], [8.619, 13.356, 8.876], [12.001, 2.83, 14.236], [8.972, 9.445, 9.737], [5.112, 7.165, 9.072], [1.675, 1.257, 10.245], [6.44, 12.5, 4.913], [6.058, 4.22, 12.068], [5.62, 6.056, 1.499], [2.588, 3.355, 0.082], [11.358, 5.301, 4.309], [12.719, 12.637, 4.872], [9.802, 0.842, 3.32], [11.839, 1.909, 9.984], [13.423, 10.473, 9.864], [0.127, 6.221, 1.277], [2.556, 10.958, 1.164], [13.75, 10.485, 14.352], [10.986, 8.247, 12.052], [10.971, 12.623, 12.162], [13.748, 1.077, 2.343], [4.323, 4.088, 4.418], [14.011, 14.037, 9.428], [0.553, 5.623, 5.185], [8.598, 6.052, 7.969], [4.519, 14.09, 14.126], [13.972, 9.439, 3.896], [5.459, 0.264, 10.788], [8.281, 3.09, 9.284], [8.728, 1.122, 13.044], [2.54, 12.122, 11.245], [0.393, 1.694, 5.968], [12.235, 7.122, 8.114], [7.995, 9.922, 7.037], [8.689, 5.268, 14.106], [9.231, 0.024, 6.069], [6.666, 2.61, 1.697], [10.695, 10.95, 6.208]]}}, "structure_relaxed_by_dft": {"cubic_cell_side_angstrom": 14.473, "positions_angstrom": {"As": [[2.877, 0.4, 8.117], [0.305, 8.56, 11.06], [2.641, 5.738, 6.901], [12.347, 1.726, 5.013], [1.205, 5.399, 8.894], [4.105, 8.766, 12.664], [3.229, 0.55, 3.132], [4.846, 8.781, 5.55], [1.037, 11.315, 7.16], [6.206, 8.12, 11.5], [6.69, 5.471, 6.251], [2.405, 12.128, 5.16], [4.922, 11.323, 8.279], [8.826, 4.771, 3.57], [4.051, 3.527, 10.561], [11.781, 14.472, 6.673], [6.196, 2.224, 4.339], [11.174, 13.18, 2.606], [6.829, 10.406, 10.918], [2.769, 6.715, 12.687], [7.631, 6.836, 4.35], [3.247, 3.346, 6.736], [10.541, 4.164, 10.67], [5.2, 3.356, 8.326], [3.36, 8.208, 3.742], [9.317, 11.559, 2.793], [4.544, 8.539, 1.585], [7.782, 12.999, 1.446], [6.631, 9.569, 2.394], [7.661, 9.289, 0.152], [1.802, 8.933, 7.072], [5.775, 11.942, 2.364], [8.015, 3.488, 5.548], [10.927, 7.975, 1.939], [11.552, 3.668, 6.33], [5.318, 0.838, 8.285]], "Ge": [[2.572, 9.575, 10.919], [1.333, 2.279, 3.342], [13.312, 8.564, 1.622], [4.359, 5.216, 13.825], [13.992, 4.043, 6.922], [11.332, 10.375, 13.493], [9.871, 9.99, 0.975], [2.595, 13.656, 1.17], [3.61, 9.3, 8.705], [8.07, 0.856, 10.789], [4.549, 11.176, 5.838], [13.967, 12.431, 11.648], [13.814, 2.524, 11.922], [4.278, 1.777, 1.26], [9.214, 7.704, 6.063], [2.048, 10.296, 3.543], [11.667, 8.31, 5.66], [0.324, 7.698, 8.728], [10.855, 6.771, 14.272], [10.017, 3.377, 12.95], [2.768, 12.467, 8.659], [3.166, 5.836, 10.374], [12.911, 5.384, 14.053], [10.697, 11.668, 9.562]], "Te": [[7.308, 11.667, 13.588], [0.488, 0.134, 14.434], [13.646, 5.205, 11.586], [8.635, 13.409, 9.052], [12.194, 2.853, 14.377], [8.86, 9.457, 9.629], [5.187, 7.203, 9.155], [1.742, 1.294, 10.419], [6.527, 12.533, 4.815], [6.09, 4.305, 12.046], [5.574, 6.118, 1.512], [2.603, 3.41, 0.021], [11.418, 5.057, 4.131], [12.579, 12.585, 4.947], [9.782, 0.772, 3.429], [11.954, 2.01, 10.05], [13.507, 10.499, 9.814], [0.178, 6.321, 1.266], [2.571, 11.045, 1.069], [13.754, 10.552, 14.411], [10.985, 8.184, 12.08], [10.964, 12.574, 12.158], [13.858, 0.568, 2.442], [4.311, 4.069, 4.433], [14.088, 14.137, 9.528], [0.666, 5.669, 5.159], [8.718, 5.969, 7.96], [4.667, 14.234, 14.132], [14.04, 9.52, 3.934], [5.5, 0.36, 10.85], [8.386, 3.116, 9.537], [8.801, 1.091, 13.288], [2.506, 12.148, 11.282], [0.461, 1.59, 5.914], [12.269, 7.246, 8.133], [7.712, 9.747, 6.951], [8.764, 5.236, 14.317], [9.208, 0.035, 6.23], [6.671, 2.726, 1.792], [10.583, 10.855, 6.1]]}}, "run_times": ["melt and quench on a learned NEP in LAMMPS, and an anneal on PET-MAD-S 1.6, 6 runs (100 atoms): 1,053 to 1,197 s each on 4 vCPUs (AMD EPYC).", "r²SCAN+rVV10 relaxation in VASP, 6 runs (100 atoms): 301 to 1,341 s each on 16 vCPUs (AMD EPYC, Intel Xeon).", "r²SCAN response to a field in VASP, with no result, 3 runs: 118 to 7,532 s each on 16 vCPUs (AMD EPYC).", "r²SCAN+rVV10 elastic constants in VASP, 6 runs (100 atoms): 879 to 1,145 s each on 16 vCPUs (AMD EPYC, Intel Xeon).", "HSE06 levels in VASP, 4 runs (100 atoms): 180 to 275 s each on 16 vCPUs (AMD EPYC, Intel Xeon).", "r²SCAN optical spectrum in VASP, 4 runs (100 atoms): 399 to 803 s each on 16 vCPUs (AMD EPYC, Intel Xeon).", "r²SCAN response to a field in VASP (100 atoms): 1,895 s on 16 vCPUs (Intel Xeon).", "r²SCAN+rVV10 force constants in VASP (100 atoms): 455 s on 16 vCPUs (AMD EPYC)."]}